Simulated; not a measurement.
{"subject": "Segregation of Mo in place of Ti to the (011) twin boundary of TiSi2 (C54)", "series": ["Guests in place of Ti at the (011) twin boundary of TiSi2 (C54), in which the guest changes", "Mo in place of Ti at the grain boundaries of TiSi2 (C54), in which the boundary changes"], "method": "Plane-wave PAW r²SCAN, at a cutoff of 450 eV, with no spin–orbit coupling, zero-point energy or entropy. The periodic cell has 192 sites and one guest for every 1.13 nm² of the boundary, 11.2 Å from its images. Its size is fixed, and its second boundary, whose atoms are held, is 12.0 Å away. The learned potential PET-MAD proposed forms at the boundary from 24 starts. r²SCAN relaxed 2 of those forms, mostly the likeliest to be lowest. The perfect crystal, in a cell of 96 sites, was searched likewise. Throughout, the perfect crystal included, the guest replaces one Ti atom. It may prefer another sort of site, which isn't compared here. A guest beside a vacancy wasn't tried, and a large one may lie lower there. Relaxations ran to 0.015 eV/Å, looser than the program's default, on 4 k-points with a Gaussian smearing of 0.25 eV. Each energy is a single point on 22 k-points, at a smearing of 0.15 eV, with a search for lower electronic states, extrapolated to no smearing. In those the program solves a few k-points and interpolates to the rest, which isn't its default, and the search's trials take a coarser mesh. The other cells' meshes are about as dense. The other methods are such single points on r²SCAN's lowest structures, scaled to their own volume of TiSi2: PBEsol (330 eV, lengths × 0.996) and RPBE (330 eV, lengths × 1.0114). Neighbours are an element's atoms up to 1.25 times as far as its nearest. A segregation energy is a form's energy less that of the guest's lowest form in the perfect crystal, so a negative one means that the boundary binds it. Whether the guest would dissolve or precipitate isn't tested.", "known_errors": "In our tests on 6 cases in conducting compounds, twice the area moved the lowest segregation energy by 0.03 eV on average (3% of the mean size, and at most 0.05 eV), and the change in the work of separation by 0.02 eV on average (2% of the mean size, and at most 0.03 eV). Harder searches on other potentials found a form over 0.05 eV lower, in the bulk or at the boundary, in 1 of 20 random cases, and on the faces in 1 of 20. The wider cells were of NiAl, RuAl and TiN, the searches were in those, ZrN and TaN, and neither had a silicide or an antisite.", "lab_check": "Too few measurements could be compared to pass or fail our segregation energies in conducting compounds. Against the only one, a loosely measured free energy in NiAl, r²SCAN bound the guest too strongly, by 438% of the measured size.", "clean_boundary": {"method": "r²SCAN", "crystal": "C54", "disorientation_deg": 88.03, "energy_J_m2": 0.273, "excess_volume_A": 0.12, "work_of_separation_J_m2": 3.71, "roomiest_hole_radius_A": 2.19, "roomiest_hole_radius_in_the_bulk_A": 1.74, "repeat_in_coincidence_cells": 1, "found_by": "A search of 1,394 trials on interatomic potentials, ranked by the learned PET-MAD, varied the grains' slide, the boundary's number of atoms and its repeat, at the crystal's composition. r²SCAN relaxed the lowest candidates, and this is the lowest of those that ended soundly, or the simplest that ties with it."}, "in_the_perfect_crystal": [{"form": "in place of Ti", "r²SCAN": {"site_without_the_guest": {"neighbours": "10 Si at a mean 2.67 Å and 4 Ti at a mean 3.19 Å", "Voronoi_volume_A3": 14.0}, "guest_to_neighbours_A": {"Si": [2.55, 2.55, 2.55, 2.55, 2.74, 2.74, 2.75, 2.75, 2.77, 2.77], "Ti": [3.19, 3.19, 3.2, 3.2]}, "guest_Voronoi_volume_A3": 14.1, "largest_move_of_the_host_A": 0.03, "guest_Bader_charge_e": 0.22}}], "at_the_boundary": [{"form": "in place of Ti, 3.0 Å from the plane (the tightest site)", "such_places_per_nm2": 14.13, "r²SCAN": {"site_without_the_guest": {"neighbours": "10 Si at a mean 2.66 Å and 4 Ti at a mean 3.21 Å", "Voronoi_volume_A3": 13.9}, "guest_to_neighbours_A": {"Si": [2.49, 2.54, 2.55, 2.57, 2.65, 2.72, 2.76, 2.77, 2.79, 2.79], "Ti": [3.19, 3.2, 3.21, 3.24]}, "guest_Voronoi_volume_A3": 14.0, "largest_move_of_the_host_A": 0.04, "guest_Bader_charge_e": 0.21, "segregation_energy_eV": 0.06}}, {"form": "in place of Ti, on the plane (the roomiest site)", "such_places_per_nm2": 7.07, "r²SCAN": {"site_without_the_guest": {"neighbours": "10 Si at a mean 2.71 Å and 4 Ti at a mean 3.23 Å", "Voronoi_volume_A3": 15.1}, "guest_to_neighbours_A": {"Si": [2.56, 2.56, 2.58, 2.58, 2.75, 2.75, 2.81, 2.81, 2.83, 2.84], "Ti": [3.17, 3.24, 3.25, 3.27]}, "guest_Voronoi_volume_A3": 15.0, "largest_move_of_the_host_A": 0.03, "guest_Bader_charge_e": 0.33, "segregation_energy_eV": 0.23}}], "lowest_form": {"segregation_energy_eV": {"r²SCAN": 0.06, "PBEsol": 0.07, "RPBE": 0.06}, "agreement": "The methods agree on the sign. In r²SCAN, PBEsol and RPBE the guest prefers the bulk. They span 0.01 eV, or 14% of the largest."}, "cohesion": {"method": "The cell is parted at the weakest cut that was found for the clean boundary (others may be as weak) by 13 Å of vacuum, with a dipole correction, and relaxed. The change in the work of separation is the guest's energy on the faces less that in its lowest form at the boundary (Rice and Wang's measure), so a positive one strengthens it and a negative one embrittles it. This is ideal brittle parting, with no plasticity, and it matters only as far as the guest gathers there. r²SCAN relaxed 3 of the potential's forms on the faces.", "lab_check": "Too few measurements could be compared to pass or fail our changes to cohesion in conducting compounds. r²SCAN had the right sign for 0 of 2 guests that mechanical tests find to strengthen NiAl's boundaries, or for 2 of 2 with the guest left where the cut finds it. No other compound was checked.", "with_the_guest_in_its_lowest_form_on_or_just_under_either_face": {"form": "in place of Ti, 4.2 Å beneath the outermost plane of a face that ends in Si", "r²SCAN": {"site_without_the_guest": {"neighbours": "10 Si at a mean 2.66 Å and 4 Ti at a mean 3.20 Å", "Voronoi_volume_A3": 13.9}, "guest_to_neighbours_A": {"Si": [2.51, 2.54, 2.54, 2.55, 2.7, 2.73, 2.75, 2.77, 2.77, 2.79], "Ti": [3.17, 3.18, 3.23, 3.24]}, "guest_Voronoi_volume_A3": 14.0, "largest_move_of_the_host_A": 0.25, "guest_Bader_charge_e": 0.2, "change_in_work_function_eV": -0.02, "segregation_energy_eV": -0.03}, "change_in_work_of_separation_eV_per_guest": {"r²SCAN": -0.09, "PBEsol": -0.1, "RPBE": -0.09}, "at_this_coverage": {"r²SCAN": {"J_m2": -0.01, "percent_of_the_clean_work": -0.3}}, "agreement": "The methods agree on the sign. In r²SCAN, PBEsol and RPBE it lowers the work of separation of the boundary. They span 0.01 eV, or 10% of the largest."}, "with_the_guest_left_where_that_cut_finds_it": "the same form"}, "structure": {"about": "The lowest form at the boundary, relaxed in r²SCAN, in Å, from the guest outwards. The boundary is normal to z.", "cell": [[9.558, 5.923, 0.0], [-9.558, 5.923, 0.0], [0.0, 0.0, 23.911]], "atoms": "Mo 0.00 0.00 0.00; Si 1.25 -1.06 1.87; Si -1.19 2.04 -0.93; Si 1.22 0.98 -2.02; Si -1.18 -2.06 1.00; Si 0.01 1.88 1.86; Si -2.36 -0.94 -0.97; Si -2.39 0.91 1.03; Si 2.43 -0.95 -0.96; Si 2.42 0.93 1.02; Si 0.01 -1.95 -2.00; Ti -1.17 0.09 -2.96; Ti 1.23 2.96 -0.01; Ti 1.22 -2.97 -0.01; Ti -1.14 -0.15 3.03; Si -3.55 -1.09 1.87; Si -1.17 3.88 1.01; Si 1.22 -0.83 -3.91; Si -1.18 -3.90 -0.95; Si -3.56 1.01 -2.00; Si 3.60 2.02 -0.96; Si 3.61 -2.04 1.03; Si 0.02 3.97 -2.01; Si 0.02 -4.04 1.86; Si 0.01 2.13 -3.91; Si 1.23 -1.07 4.17; Si 0.00 1.87 4.18; Ti -3.55 2.95 -0.01; Ti -3.55 -2.96 -0.01; Ti 3.60 0.09 -2.95; Ti 3.63 -0.14 3.01; Ti -2.36 -2.87 -2.95; Ti 2.36 2.81 3.01; Ti -4.77 -0.01 -0.01; Ti 2.41 -2.87 -2.95; Ti -2.41 2.81 3.02; Ti 4.78 -0.01 -0.01; Ti -2.37 3.05 -2.96; Ti 2.41 3.05 -2.95; Ti 2.36 -3.11 3.02; Ti -2.41 -3.10 3.02; Si 1.23 4.85 1.86; Si -3.56 -0.83 -3.92; Si -1.18 -1.84 -4.96; Si 1.22 -4.92 -2.00; Si 0.02 -3.80 -3.92; Si -4.78 1.88 1.87; Si 4.79 1.88 1.87; Si -4.76 -1.95 -2.01; Si -1.17 -2.05 5.02; Si 4.80 -1.96 -2.01; Si -3.55 -1.08 4.17; Si -2.36 1.12 -4.96; Si -2.38 0.92 5.01; Si 2.42 1.11 -4.96; Si 2.40 0.92 5.02; Si 0.00 -4.04 4.17; Ti 0.01 0.18 -5.91; Ti 0.01 5.91 -0.01; Ti 0.00 -0.01 6.05; Si -5.96 2.02 -0.96; Si -5.95 -2.04 1.02; Si 6.00 -1.09 1.86; Si 3.60 -1.84 -4.95; Si 5.99 1.01 -2.00; Si -1.17 3.88 5.01; Si 3.61 -2.04 5.01; Si 1.23 4.84 4.17; Si -4.76 2.13 -3.91; Si -1.19 4.08 -4.96; Si 1.22 5.09 -3.91; Si 4.79 2.13 -3.91; Si -4.77 1.88 4.17; Si 4.78 1.88 4.17; Ti 1.23 -2.77 -5.90; Ti -5.91 -0.14 3.02; Ti -5.95 0.09 -2.96; Ti 1.23 3.15 -5.91; Ti 1.23 2.95 6.04; Ti 1.23 -2.97 6.04; Si 6.00 -0.83 -3.91; Si -7.14 -0.94 -0.96; Si -7.15 0.92 1.02; Si 7.18 0.91 1.02; Si 7.19 -0.94 -0.96; Si -2.38 -0.74 -6.94; Si -1.18 2.02 7.00; Si -1.17 2.22 -6.94; Si 2.40 -0.74 -6.94; Si 6.01 -1.08 4.17; Ti -3.55 -2.78 -5.91; Si -2.36 -0.94 7.00; Si 2.42 -0.94 7.00; Ti -3.55 3.15 -5.91; Ti -4.77 0.18 -5.91; Ti 4.79 0.18 -5.91; Ti -3.55 2.96 6.04; Ti -3.55 -2.97 6.04; Ti -4.77 -0.01 6.05; Ti 4.78 -0.01 6.05; Si -1.17 -3.70 -6.94; Si 0.01 -1.70 -7.78; Si -5.96 -1.85 -4.95; Si 1.23 1.26 -7.78; Si -5.95 -2.05 5.01; Si -1.18 -3.90 7.00; Si 3.60 2.02 7.00; Si 3.61 2.22 -6.94; Si 1.22 1.01 8.04; Ti 0.01 -5.74 -5.90; Si 0.01 -1.95 8.04; Ti 0.00 5.91 6.04; Si -3.55 1.26 -7.78; Si -7.14 1.12 -4.95; Si -7.16 0.92 5.01; Si 7.18 0.92 5.01; Si 7.19 1.12 -4.95; Si 0.01 4.22 -7.78; Si -3.56 1.01 8.04; Ti 8.38 0.09 -2.95; Ti 8.42 -0.15 3.01; Si 0.02 3.97 8.04; Ti -1.13 0.32 -8.94; Ti -1.18 0.09 8.99; Si 1.23 -4.66 -7.78; Si -4.77 -1.70 -7.78; Si 4.79 -1.70 -7.78; Si -5.95 2.22 -6.94; Si -5.96 2.02 7.00; Si 1.22 -4.92 8.04; Si -4.76 -1.95 8.04; Si 4.79 -1.95 8.04; Ti 2.37 -2.64 -8.94; Ti -2.41 -2.64 -8.94; Ti 3.64 0.32 -8.94; Ti 3.60 0.09 8.99; Ti -2.37 -2.88 9.00; Ti 2.41 -2.88 9.00; Ti -2.37 3.05 9.00; Ti 2.41 3.05 9.00; Ti 2.37 3.28 -8.94; Ti -2.41 3.28 -8.94; Si 6.01 1.26 -7.78; Si -7.15 -0.74 -6.94; Si 7.18 -0.74 -6.94; Si -7.14 -0.94 7.00; Si 1.22 -0.83 9.95; Si 7.20 -0.94 7.00; Si 6.00 1.01 8.04; Si 0.02 2.13 9.95; Si 0.01 -1.70 -10.09; Si 1.23 1.26 -10.09; Si -3.56 -0.83 9.95; Si 0.02 -3.79 9.95; Ti -5.91 0.32 -8.94; Si -3.55 1.26 -10.09; Ti -5.96 0.09 8.99; Si 0.01 4.22 -10.09; Si 1.23 -4.66 -10.09; Si -2.38 -0.74 -10.93; Si -1.18 -1.84 10.99; Si -1.17 2.22 -10.93; Si 2.40 -0.74 -10.93; Si -4.76 2.13 9.95; Si 1.22 5.09 9.95; Si 4.80 2.13 9.95; Si -4.77 -1.70 -10.09; Si 4.79 -1.70 -10.09; Si -2.36 1.12 11.00; Si 2.42 1.12 10.99; Si -1.17 -3.70 -10.93; Si 6.00 -0.83 9.95; Si 3.60 -1.84 10.99; Si 3.61 2.22 -10.93; Si -1.18 4.08 10.99; Si 6.01 1.26 -10.09; Ti 0.01 0.18 11.95; Ti 8.42 0.32 -8.94; Ti 8.38 0.09 8.99; Ti 1.23 -2.78 11.95; Ti 1.23 3.15 11.95; Si -5.95 2.22 -10.93; Si -5.96 -1.84 10.99; Ti -3.55 -2.77 11.95; Ti -3.55 3.15 11.95; Ti -4.77 0.18 11.95; Ti 4.79 0.18 11.95; Si -7.15 -0.74 -10.93; Si 7.18 -0.74 -10.93; Si -7.14 1.12 10.99; Si 7.20 1.12 10.99; Ti 0.01 -5.74 11.95"}, "run_times": ["relaxations with the learned potential PET-MAD, which propose the guest's sites, 3 runs (96 to 192 atoms): 84 to 226 s each on 16 vCPUs (AMD EPYC, Intel Xeon).", "r²SCAN relaxation, 6 runs (96 to 192 atoms): 79 to 275 s each on 8 vCPUs (AMD EPYC).", "r²SCAN single point, with a search for lower electronic states, in the DFT code, 2 runs (96 atoms): 330 to 434 s each on 8 vCPUs (AMD EPYC).", "PBEsol stresses of the perfect crystal, for its lattice, in the DFT code (6 atoms): 76 s on 16 vCPUs (AMD EPYC).", "PBEsol single point, with a search for lower electronic states, in the DFT code, 2 runs (96 atoms): 165 to 173 s each on 8 vCPUs (AMD EPYC).", "RPBE stresses of the perfect crystal, for its lattice, in the DFT code (6 atoms): 59 s on 16 vCPUs (AMD EPYC).", "RPBE single point, with a search for lower electronic states, in the DFT code, 2 runs (96 atoms): 144 to 154 s each on 8 vCPUs (AMD EPYC).", "r²SCAN single point, with a search for lower electronic states, in the DFT code, 5 runs (192 atoms): 34 to 84 s each on one H200.", "PBEsol single point, with a search for lower electronic states, in the DFT code, 3 runs (192 atoms): 25 to 28 s each on one H200.", "PBEsol single point, with a search for lower electronic states, in the DFT code (192 atoms): 28 s on one H100.", "RPBE single point, with a search for lower electronic states, in the DFT code (192 atoms): 22 s on one H100.", "RPBE single point, with a search for lower electronic states, in the DFT code, 3 runs (192 atoms): 20 to 26 s each on one H200.", "r²SCAN relaxation (192 atoms): 16 s on one H100.", "r²SCAN relaxation, 4 runs (192 atoms): 14 to 22 s each on one H200.", "r²SCAN single point, with a search for lower electronic states, in the DFT code (192 atoms): 1,664 s on 16 vCPUs (AMD EPYC)."]}